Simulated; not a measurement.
{"formula": "Mg3Ga12Sn", "space_group": "P4/mmm", "property": "plasma frequency and Fermi velocity", "method": {"name": "r²SCAN", "program": "The DFT code and BoltzTraP2 26.3.1", "known_error": "In our tests on 28 metals, its plasma frequencies missed the measured ones by 13% in the median and were mostly too high, most of all in the magnets Fe and FeSn, at 1.7 and 2.6 times the measured."}, "notes": ["BoltzTraP2 interpolated the bands from 3036 irreducible k-points. The sums over the Fermi surface are at 300 K, without spin–orbit coupling. The plasma frequency is Drude's, unscreened. All electrons are taken to have one mean free path λ, which isn't calculated. Correlations that make electrons heavier are left out.", "The remaining notes are on the crystal's structure and ground state.", "r²SCAN puts grey tin, the reference for Sn, about 0.1 eV per atom too far below white tin, the metal (against the real difference in Mehl et al., arXiv:2010.07168). So a metal's formation energy can be about 0.1 eV too high for each Sn atom, as our fit to measured intermetallics also finds, with a wide scatter. That changes its energy above the hull only where elemental Sn is a competing phase."], "structure": {"cell": {"a": 4.09, "c": 17.73}, "sites": [["Mg", "1a", 0, 0, 0], ["Mg", "2g", 0, 0, 0.2386], ["Ga", "1c", 0.5, 0.5, 0], ["Ga", "1d", 0.5, 0.5, 0.5], ["Ga", "2h", 0.5, 0.5, 0.2361], ["Ga", "4i", 0, 0.5, 0.1188], ["Ga", "4i", 0, 0.5, 0.3599], ["Sn", "1b", 0, 0, 0.5]], "relaxed_in": "r²SCAN", "starting_structure": "a calculated one from the Alexandria database"}, "values": {"plasma_frequency_eV": 8.17, "rms_fermi_velocity_1e5_m_per_s": 12.0, "resistivity_times_mean_free_path_1e-16_ohm_m2": 9.25, "lowest_plasma_frequency_eV": 7.45, "highest_plasma_frequency_eV": 8.51, "resistivity_times_mean_free_path_along_best_axis_1e-16_ohm_m2": 8.65, "resistivity_times_mean_free_path_along_worst_axis_1e-16_ohm_m2": 10.8}, "ground_state": {"method": "r²SCAN", "program": "dft", "energy_above_hull_meV_per_atom": 116, "magnetic_order": "none"}, "notes_on_the_results": {"notes": ["The plasma frequency is 8.51 eV in the ab plane and 7.45 along c, with a root mean square of 8.17. On their own k-mesh, these sums have 0.33 states per eV and atom at the Fermi level.", "The resistivity times λ is 8.65 × 10⁻¹⁶ Ω m² in the ab plane and 10.8 along c, with a harmonic mean of 9.25."]}, "run_times": {"this_property": ["r²SCAN single point with band energies, 13 runs (16 atoms, 196 k-points): from 9 s (bands at 90 k-points) to 1.8 min (bands at 1,012 k-points) on 16 vCPUs, summing to 8.9 min.", "BoltzTraP2, band interpolation and Boltzmann transport, 6 runs (16 atoms, 14 bands): from 17 s (40 irreducible k-points) to 93 s (3,036 irreducible k-points) on 4 vCPUs (Intel Xeon), summing to 3.6 min.", "Together these used 2.6 vCPU-hours."]}}